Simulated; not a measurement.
{"formula": "Fe6OF11", "space_group": "P1", "property": "magnetic ground state among collinear orders", "method": {"name": "r²SCAN+U (U = 2.5 eV on Fe)", "program": "dft", "known_error": "On oxides and halides with a U in our tests, it told rightly whether a magnet has a net moment or is an antiferromagnet in 158 of 184, missed measured ordered moments by 0.3 μB on average, and gave an order to 10 of 11 that really have none. Its competing phases and elements may have used any of our builds. Put on one zero, their energies agreed within 0.13 meV per atom in nine of ten, but about one magnetic run in fifty ended in another state."}, "notes": ["The moments are spins alone, and a site's is that within a sphere whose radius is about 0.4 of its atom's shortest bond.", "A label such as Fe3 counts that element's sites, in the structure's order.", "In our tests on five chlorides and bromides, the gap in r²SCAN with a U was up to 1.5 eV too narrow. We have tested no fluoride, whose gap may be several eV too narrow.", "With a U, an order of the d orbitals can distort a crystal far more than it really does."], "caution": "Some of these results are doubtful; see the notes after them.", "values": {"magnetic_order": "ferrimagnetic", "kind_of_order_is_decided_in_this_method": true, "net_moment_μB_per_formula_unit": 1.0, "magnetisation_T": 0.054, "site_moments_μB": {"Fe3": -3.3, "Fe4": 3.43, "Fe6": 3.45, "Fe1": 3.83, "Fe5": -3.45, "Fe2": -3.43, "O": 0.23, "F7": 0.06, "F4": 0.04}, "list_of_orders": [{"order": "the ground state's order (spins opposed in none of the Fe–Fe pairs at 2.91 Å, none at 3.20 Å, none at 3.26 Å, none at 3.37 Å, all at 3.47 Å, all at 3.72 Å and all at 3.77 Å)", "energy_meV_per_magnetic_atom": -43}, {"order": "spins opposed in none of the Fe–Fe pairs at 2.91 Å, none at 3.20 Å, all at 3.26 Å, half at 3.37 Å, all at 3.47 Å, half at 3.72 Å and all at 3.77 Å", "energy_meV_per_magnetic_atom": -38}, {"order": "spins opposed in none of the Fe–Fe pairs at 2.91 Å, none at 3.20 Å, none at 3.26 Å, all at 3.37 Å, all at 3.47 Å, none at 3.72 Å and all at 3.77 Å", "energy_meV_per_magnetic_atom": -38}, {"order": "spins opposed in none of the Fe–Fe pairs at 2.91 Å, half at 3.20 Å, all at 3.26 Å, none at 3.37 Å, all at 3.47 Å, 5/8 at 3.72 Å and half at 3.77 Å", "energy_meV_per_magnetic_atom": -35}, {"order": "spins opposed in all of the Fe–Fe pairs at 2.91 Å, none at 3.20 Å, none at 3.26 Å, half at 3.37 Å, half at 3.47 Å, all at 3.72 Å and half at 3.77 Å", "energy_meV_per_magnetic_atom": -9.8}, {"order": "parallel spins", "energy_meV_per_magnetic_atom": 0}]}, "structure": {"cell": {"a": 5.716, "b": 5.736, "c": 7.441, "alpha": 74.1, "beta": 73.67, "gamma": 70.65}, "sites": [["Fe", "1a", 0, 0, 0], ["Fe", "1a", 0.004, 0.0242, 0.4831], ["Fe", "1a", 0.3115, 0.3894, 0.151], ["Fe", "1a", 0.3352, 0.3537, 0.6524], ["Fe", "1a", 0.6716, 0.6846, 0.8216], ["Fe", "1a", 0.6798, 0.6968, 0.3135], ["O", "1a", 0.0327, 0.6836, 0.1434], ["F", "1a", 0.0993, 0.1318, 0.1792], ["F", "1a", 0.2402, 0.2524, 0.454], ["F", "1a", 0.3033, 0.7228, 0.4849], ["F", "1a", 0.351, 0.9814, 0.829], ["F", "1a", 0.4378, 0.4553, 0.8456], ["F", "1a", 0.5681, 0.6034, 0.1179], ["F", "1a", 0.6355, 0.0901, 0.1395], ["F", "1a", 0.7052, 0.3267, 0.4838], ["F", "1a", 0.7587, 0.7981, 0.5246], ["F", "1a", 0.8941, 0.9336, 0.7883], ["F", "1a", 0.9636, 0.3698, 0.8309]], "relaxed_in": "r²SCAN+U (U = 2.5 eV on Fe)", "starting_structure": "a calculated one from the Materials Project"}, "ground_state": {"method": "r²SCAN+U", "program": "dft", "energy_above_hull_meV_per_atom": 22}, "notes_on_the_results": {"notes": ["By their coarse meshes of k-points, the list's energies can be several meV off.", "The crystal's relaxation began in space group C2 with 18 atoms in the primitive cell, and didn't keep that symmetry.", "Spins are parallel out to 3.38 Å, and opposed in all of the Fe1–Fe3 pairs at 3.40 Å and in all of the Fe3–Fe6 pairs at 3.48 Å. The pairs that F bridges at over 140° are Fe–F–Fe at 3.85 Å (141°), all opposed.", "This is the lowest state found from 30 collinear starts. The list's distances and energies, per Fe, are from rougher runs with fewer k-points, on the structure to which parallel spins first relaxed. With the two compared states relaxed and with the full k-points, this state lies 53 meV per Fe below parallel spins. The list leaves out further states, from −34 up.", "Parallel spins gain 19.4 meV per Fe by a distortion that changes the crystal's symmetry, to which an opposed order led, and the comparison allows for that.", "The electrons with a U may settle in several states, and this is the lowest that a search found in this cell. The orbitals with a U have less symmetry than the starting structure, and the atoms were free to follow."]}}